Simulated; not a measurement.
{"material": "amorphous SiO₂/largely crystalline HfO₂ with an oxide layer of 75% Sn and 25% Na", "family": "dipole layers between amorphous silica and largely crystalline hafnia", "design": {"dopant": "Na", "codopant": "Sn", "share": 75}, "added_cations_1e14_per_cm2": {"Na": 1.81, "Sn": 5.44}, "method": "Learned potentials made this structure. NEP89 quenched the two films, and PET-MAD relaxed them, and then, with every mass set to 25 u, melted the middle of the stack at 5000 K, held it at 3200 K for 4.5 ps, cooled it to 1400 K in 9 ps and then to 100 K, and relaxed it. r²SCAN at 500 eV (PAW, Γ point, dipole correction) then relaxed it for up to 12 steps, towards 0.12 eV/Å. Atoms tagged 0 stayed where the potentials put them, and those tagged 2 moved as one body. The undoped stacks' and crystalline oxides' values were calculated beforehand in the DFT code, with the same PAW files. A threshold shift is the vacuum step of a blank, which is the same stack with a layer of HfO₂, less this stack's.", "check_against_measurements": "This method missed its check: for six elements, differences between mean shifts were 0.32 V off, where 0.25 was allowed and predicting no change gives 0.44. That supports a large change's direction, and not its size. The other quantities are unchecked. No measured shift was compared for Na. No measured shift was compared for Sn.", "limits": "There is no silicon channel, gate metal or fixed charge, and the layer was put at the interface by hand. The potentials have no explicit long-range electrostatics. PET-MAD's energies favour large dipoles more than r²SCAN's do, so it probably exaggerates differences between layers. The slab's free faces can set its gap. The melt's height is fixed by an assumed volume for each oxide, which the added thickness mostly repeats.", "note": "This is one small glass. Its step scatters from glass to glass by 0.6 to 1.2 V, depending on the layer, so only the mean of many is a prediction. A state's shares are as the DFT code divides it among the atoms, and another division would give other shares.", "zero_of_the_shifts": "The blank only adds HfO₂ to HfO₂, which should shift nothing, yet its vacuum step lies 0.26 ± 0.05 V from that of the stack with no layer, for an unknown cause. So the zero of these shifts is unsure by about that much, and those from the blank were mostly more negative than the measured ones.", "threshold_shift_of_all_cells_V": {"mean": -0.454, "standard_error": 0.077, "cells": 123, "mean_from_the_stack_with_no_layer": -0.196}, "r2SCAN": {"vacuum_step_hafnia_less_silica_eV": -2.158, "slab_gap_eV": 3.189, "highest_filled_state_shares": {"O": 0.96, "Si": 0.01, "Hf": 0.01, "Sn": 0.02, "Na": 0.0}, "lowest_empty_state_shares": {"O": 0.58, "Si": 0.02, "Hf": 0.07, "Sn": 0.32, "Na": 0.01}, "threshold_shift_V": 1.189, "largest_force_left_eV_per_angstrom": 0.119, "dopants": {"Na": {"effective_coordination_number": 5.01, "oxygen_bond_angstrom": 2.399, "share_of_its_oxygens_on_Si": 0.33, "share_of_its_oxygens_on_Hf": 0.44}, "Sn": {"effective_coordination_number": 4.96, "oxygen_bond_angstrom": 2.026, "share_of_its_oxygens_on_Si": 0.25, "share_of_its_oxygens_on_Hf": 0.62}}, "Si_O_Si_bridges": 44, "oxygens_on_one_Si": 8, "O_O_bonds": 0}, "structure_from_the_learned_potentials": {"cell_angstrom": [10.5, 10.5, 29.0], "elements": "O O O Si O O Si O O Si Si Si O O Si Si O Si O Si O Si Si Si O O Si O Si O O O Si Si O O Si O O Si O O Si O O O O O O O O O O Si O Si Si O O Si O O O O O O O O Si O O O O Hf Hf O O O O O O O O Hf Hf O O Hf O O O Hf O O O O Hf Hf O O O O Hf O Hf O O O Hf O Hf Hf O O O O O Hf Hf Hf O O O Hf Hf O O Hf O Hf O O O Hf O Hf O O O O Hf O Hf O O O Sn O O O O O Sn Na Sn O Sn Sn O O Na Sn O O O", "tags": "011011110011110001000010000011011101011110111101000011001110011110001010212112212221211212111111112222111222212212111221122122111222221121122211111111111111111111111", "positions_angstrom": [[9.99, 1.163, 5.316], [6.533, 0.924, 10.989], [2.745, 8.556, 13.169], [6.334, 0.602, 7.106], [10.372, 8.438, 9.275], [6.844, 5.156, 12.214], [8.002, 4.105, 11.732], [3.439, 1.237, 14.412], [8.33, 4.993, 7.809], [7.31, 4.896, 9.073], [10.195, 1.882, 9.214], [4.721, 8.087, 9.959], [8.826, 9.992, 10.622], [0.143, 2.972, 10.303], [10.016, 8.405, 7.697], [2.273, 7.023, 6.926], [2.165, 5.665, 6.028], [6.741, 6.577, 11.346], [5.89, 4.426, 8.392], [10.462, 2.546, 6.105], [2.137, 4.033, 8.097], [7.879, 7.685, 5.883], [3.044, 4.499, 12.073], [8.198, 4.75, 6.192], [9.816, 9.944, 7.196], [5.176, 10.099, 6.554], [4.969, 8.501, 6.776], [7.59, 0.715, 6.088], [7.451, 2.191, 14.043], [7.451, 6.293, 9.887], [8.616, 7.689, 7.32], [5.943, 9.944, 13.158], [0.319, 4.361, 11.099], [10.432, 9.714, 10.284], [2.608, 6.528, 8.451], [7.631, 3.777, 10.198], [9.007, 10.452, 5.871], [1.44, 4.199, 12.249], [3.26, 4.737, 10.452], [7.687, 0.47, 9.898], [3.813, 0.02, 11.713], [3.49, 7.952, 6.331], [2.683, 9.265, 11.718], [7.526, 7.663, 12.236], [8.609, 1.681, 9.366], [8.292, 0.908, 14.522], [8.546, 9.016, 5.119], [9.44, 4.847, 11.773], [6.987, 0.029, 8.471], [0.841, 7.789, 6.975], [8.214, 6.169, 5.349], [1.482, 3.083, 5.744], [3.195, 8.377, 10.433], [5.468, 10.346, 11.669], [6.249, 7.796, 6.038], [5.566, 3.624, 6.993], [2.247, 5.176, 9.262], [5.21, 6.784, 10.815], [0.498, 0.529, 9.535], [2.477, 4.132, 6.512], [10.492, 2.224, 7.688], [7.494, 3.261, 15.281], [5.723, 9.186, 10.574], [1.071, 9.516, 11.45], [2.352, 2.37, 16.586], [5.664, 2.043, 7.306], [4.088, 3.887, 6.365], [4.992, 8.235, 8.365], [4.361, 2.446, 13.873], [6.736, 4.058, 5.945], [0.813, 5.43, 9.983], [9.41, 3.754, 5.762], [3.475, 0.458, 21.867], [0.954, 9.342, 18.564], [2.062, 5.715, 22.352], [0.031, 0.788, 18.959], [2.312, 9.229, 20.236], [8.683, 2.216, 23.832], [8.685, 9.212, 23.833], [2.26, 5.746, 20.227], [0.947, 0.466, 22.067], [6.198, 3.967, 22.067], [0.625, 9.216, 23.879], [6.132, 5.671, 18.551], [9.979, 0.465, 23.459], [8.121, 2.842, 12.714], [0.002, 3.686, 19.009], [2.063, 9.215, 22.352], [4.878, 4.197, 17.821], [8.684, 5.717, 23.834], [9.921, 5.934, 19.826], [8.768, 4.065, 19.81], [7.935, 2.193, 20.126], [4.746, 7.063, 17.969], [7.726, 4.227, 18.049], [2.885, 6.034, 15.815], [3.551, 7.411, 19.703], [8.697, 0.317, 19.698], [8.726, 7.46, 21.875], [3.433, 9.213, 23.825], [8.727, 0.461, 21.876], [0.624, 2.216, 23.88], [9.377, 0.365, 16.106], [2.281, 2.271, 20.079], [0.878, 5.796, 18.479], [6.199, 0.468, 22.067], [3.473, 3.962, 21.869], [0.945, 3.965, 22.064], [4.726, 7.465, 23.454], [10.029, 9.14, 19.987], [7.315, 9.216, 22.36], [2.061, 2.216, 22.352], [7.506, 9.233, 20.247], [5.872, 2.216, 23.88], [9.905, 2.302, 16.609], [8.049, 5.848, 15.666], [7.442, 5.69, 20.233], [4.726, 0.464, 23.452], [9.979, 3.965, 23.458], [2.924, 0.321, 16.075], [2.343, 4.3, 18.199], [0.948, 7.464, 22.066], [6.2, 7.467, 22.069], [3.716, 3.884, 19.749], [4.726, 3.965, 23.453], [5.873, 5.715, 23.881], [4.809, 5.639, 20.055], [5.158, 8.938, 17.194], [2.01, 7.538, 18.354], [7.313, 2.216, 22.359], [3.431, 2.213, 23.822], [3.433, 5.716, 23.824], [0.626, 5.714, 23.878], [9.978, 7.464, 23.458], [2.433, 0.338, 18.212], [8.727, 7.588, 19.753], [3.475, 7.461, 21.867], [4.702, 9.249, 19.258], [9.974, 7.823, 17.856], [8.724, 3.964, 21.876], [7.314, 5.716, 22.361], [5.873, 9.218, 23.88], [3.75, 0.479, 19.749], [7.436, 7.248, 18.178], [3.472, 5.716, 12.995], [4.525, 3.616, 15.003], [1.137, 2.27, 18.22], [0.785, 10.182, 16.453], [6.732, 8.644, 16.048], [5.542, 7.173, 14.208], [3.842, 3.138, 12.505], [8.25, 0.066, 17.694], [3.338, 4.225, 16.422], [6.156, 2.205, 17.625], [8.524, 7.567, 16.468], [3.629, 8.842, 15.871], [7.006, 8.532, 13.956], [8.933, 4.132, 16.369], [4.811, 2.163, 19.662], [5.898, 1.971, 13.675], [6.235, 5.08, 14.406], [3.582, 7.202, 14.333], [4.717, 0.404, 17.03], [0.025, 5.227, 16.775], [8.933, 8.836, 14.952]]}, "structure_after_r2SCAN": {"cell_angstrom": [10.5, 10.5, 29.0], "elements": "O O O Si O O Si O O Si Si Si O O Si Si O Si O Si O Si Si Si O O Si O Si O O O Si Si O O Si O O Si O O Si O O O O O O O O O O Si O Si Si O O Si O O O O O O O O Si O O O O Hf Hf O O O O O O O O Hf Hf O O Hf O O O Hf O O O O Hf Hf O O O O Hf O Hf O O O Hf O Hf Hf O O O O O Hf Hf Hf O O O Hf Hf O O Hf O Hf O O O Hf O Hf O O O O Hf O Hf O O O Sn O O O O O Sn Na Sn O Sn Sn O O Na Sn O O O", "tags": "011011110011110001000010000011011101011110111101000011001110011110001010212112212221211212111111112222111222212212111221122122111222221121122211111111111111111111111", "positions_angstrom": [[9.99, 1.163, 5.316], [6.444, 0.993, 10.929], [2.662, 8.678, 13.098], [6.334, 0.602, 7.106], [10.32, 8.466, 9.284], [6.739, 5.216, 12.177], [7.911, 4.176, 11.726], [3.182, 1.266, 14.318], [8.33, 4.993, 7.809], [7.31, 4.896, 9.073], [10.148, 1.924, 9.21], [4.633, 8.125, 9.93], [8.746, 10.036, 10.632], [0.066, 3.017, 10.315], [10.016, 8.405, 7.697], [2.273, 7.023, 6.926], [2.165, 5.665, 6.028], [6.644, 6.623, 11.292], [5.89, 4.426, 8.392], [10.462, 2.546, 6.105], [2.137, 4.033, 8.097], [7.879, 7.685, 5.883], [2.9, 4.586, 12.043], [8.198, 4.75, 6.192], [9.816, 9.944, 7.196], [5.176, 10.099, 6.554], [4.969, 8.501, 6.776], [7.59, 0.715, 6.088], [7.182, 2.267, 13.953], [7.4, 6.308, 9.872], [8.616, 7.689, 7.32], [5.739, 10.069, 13.087], [0.205, 4.438, 11.058], [10.342, 9.749, 10.278], [2.608, 6.528, 8.451], [7.605, 3.789, 10.201], [9.007, 10.452, 5.871], [1.296, 4.358, 12.24], [3.157, 4.801, 10.447], [7.635, 0.52, 9.886], [3.677, 0.137, 11.592], [3.49, 7.952, 6.331], [2.585, 9.36, 11.638], [7.376, 7.734, 12.19], [8.562, 1.723, 9.348], [7.976, 0.957, 14.413], [8.546, 9.016, 5.119], [9.344, 4.917, 11.772], [6.987, 0.029, 8.471], [0.841, 7.789, 6.975], [8.214, 6.169, 5.349], [1.482, 3.083, 5.744], [3.102, 8.44, 10.383], [5.329, 10.453, 11.575], [6.249, 7.796, 6.038], [5.566, 3.624, 6.993], [2.17, 5.193, 9.233], [5.116, 6.82, 10.772], [0.429, 0.567, 9.56], [2.477, 4.132, 6.512], [10.492, 2.224, 7.688], [7.154, 3.322, 15.2], [5.602, 9.244, 10.556], [0.966, 9.556, 11.449], [1.967, 2.493, 16.421], [5.664, 2.043, 7.306], [4.088, 3.887, 6.365], [4.992, 8.235, 8.365], [4.101, 2.483, 13.806], [6.736, 4.058, 5.945], [0.708, 5.457, 9.9], [9.41, 3.754, 5.762], [2.997, 0.645, 21.685], [0.532, 9.501, 18.422], [1.585, 5.902, 22.17], [-0.396, 0.95, 18.781], [1.857, 9.414, 20.066], [8.205, 2.403, 23.649], [8.207, 9.399, 23.651], [1.804, 5.904, 20.048], [0.47, 0.652, 21.884], [5.721, 4.153, 21.885], [0.148, 9.403, 23.696], [5.692, 5.846, 18.392], [9.501, 0.651, 23.277], [7.975, 2.917, 12.708], [-0.428, 3.845, 18.845], [1.586, 9.402, 22.17], [4.454, 4.372, 17.684], [8.206, 5.903, 23.652], [9.475, 6.103, 19.651], [8.335, 4.249, 19.634], [7.496, 2.377, 19.938], [4.357, 7.263, 17.832], [7.327, 4.417, 17.868], [2.568, 6.143, 15.672], [3.129, 7.601, 19.534], [8.262, 0.502, 19.524], [8.249, 7.646, 21.692], [2.956, 9.399, 23.643], [8.249, 0.647, 21.694], [0.147, 2.403, 23.698], [9.036, 0.473, 15.997], [1.822, 2.451, 19.901], [0.458, 5.969, 18.324], [5.722, 0.654, 21.884], [2.996, 4.149, 21.687], [0.468, 4.152, 21.882], [4.249, 7.652, 23.272], [9.583, 9.321, 19.826], [6.837, 9.403, 22.177], [1.584, 2.403, 22.169], [7.057, 9.415, 20.055], [5.395, 2.402, 23.698], [9.57, 2.438, 16.462], [7.68, 5.966, 15.507], [6.988, 5.867, 20.058], [4.248, 0.651, 23.27], [9.501, 4.151, 23.276], [2.578, 0.411, 15.975], [1.91, 4.455, 18.01], [0.47, 7.651, 21.884], [5.722, 7.653, 21.886], [3.262, 4.073, 19.584], [4.249, 4.151, 23.271], [5.396, 5.901, 23.699], [4.359, 5.822, 19.898], [4.893, 9.128, 17.125], [1.599, 7.702, 18.191], [6.836, 2.403, 22.176], [2.954, 2.4, 23.64], [2.956, 5.903, 23.641], [0.149, 5.901, 23.696], [9.501, 7.651, 23.276], [1.997, 0.517, 18.065], [8.289, 7.77, 19.584], [2.998, 7.647, 21.685], [4.273, 9.408, 19.182], [9.563, 7.97, 17.724], [8.246, 4.15, 21.694], [6.836, 5.902, 22.178], [5.395, 9.404, 23.698], [3.328, 0.667, 19.576], [7.01, 7.42, 18.0], [3.404, 5.768, 12.975], [4.234, 3.62, 14.973], [0.703, 2.435, 18.026], [0.436, 10.282, 16.303], [6.431, 8.866, 15.912], [5.334, 7.27, 14.161], [3.603, 3.176, 12.448], [7.826, 0.24, 17.538], [2.948, 4.322, 16.259], [5.74, 2.403, 17.435], [8.162, 7.672, 16.321], [3.374, 8.978, 15.807], [6.771, 8.636, 13.847], [8.568, 4.268, 16.221], [4.364, 2.366, 19.525], [5.642, 2.065, 13.551], [5.883, 5.13, 14.263], [3.383, 7.303, 14.268], [4.331, 0.567, 17.025], [-0.365, 5.383, 16.609], [8.662, 8.911, 14.84]]}, "run_times": ["melt and quench of 2 cells with the learned potential PET-MAD, 64 runs (165 atoms): 2,116 to 9,102 s each on 4 vCPUs (AMD EPYC, Intel Xeon).", "r²SCAN relaxation, 128 runs (165 atoms): 138 to 1,027 s each on 16 vCPUs (AMD EPYC, Intel Xeon).", "HSE06 single point, 4 runs (165 atoms): 750 to 912 s each on 16 vCPUs (Intel Xeon)."]}